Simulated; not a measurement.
{"formula": "Cu2O2F", "space_group": "I4/mmm", "property": "band gap", "method": {"name": "HSE06, without phonons or spin–orbit coupling", "program": "dft", "known_error": "In our tests on nine magnetic oxides of copper, HSE06's gap was always wider than the measured one, by 1.4 eV on average."}, "notes": ["Whether the gap is direct is judged in the zone of the magnetic cell, which is twice as large as the crystal's primitive cell and folds its bands.", "HSE06 can hold up moments and open a false gap in a compound of more than divalent copper that is really a metal.", "The remaining notes are on the crystal's structure and ground state.", "Without a U, r²SCAN can turn an insulating oxide or halide with moments into a metal.", "r²SCAN can give a metal moments that are too large, or that the real one lacks, and can choose the wrong order."], "caution": "The crystal's structure or ground state is in some doubt; see the notes after the results.", "structure": {"cell": {"a": 3.751, "c": 9.649}, "sites": [["Cu", "4e", 0, 0, 0.1992], ["O", "4d", 0, 0.5, 0.25], ["F", "2a", 0, 0, 0]], "relaxed_in": "r²SCAN", "starting_structure": "a calculated one from the Alexandria database"}, "values": {"band_gap_eV": 0.06, "gap_type": "indirect", "least_direct_gap_eV": 0.2, "sizes_of_the_largest_moments_within_atomic_spheres_μB": {"Cu": 0.91, "F": 0.2}}, "ground_state": {"method": "r²SCAN", "program": "dft", "energy_above_hull_meV_per_atom": 162, "band_gap_eV": 0.0, "magnetic_order": "antiferromagnetic"}, "notes_on_the_results": {"notes": ["The remaining notes are on the crystal's structure and ground state.", "In its magnetic order, a distortion strains the crystal by up to 0.3%, which is averaged out in the structure that is given."]}, "run_times": {"this_property": ["HSE06 single point with band energies, 5 runs (10 atoms, 5×5×5 k-mesh, spin-polarised): from 52 s (bands at 15 k-points) to 71 s (bands at 7 k-points) on 16 vCPUs (Intel Xeon), summing to 5.0 min.", "PBEsol+U single point, 2 runs (10 atoms, 3×3×3 k-mesh, spin-polarised): 4 s each on 4 vCPUs (AMD EPYC).", "PBEsol+U search for the lowest filling of the orbitals (10 atoms, 3×3×3 k-mesh, spin-polarised, light settings): 3 s on 4 vCPUs (AMD EPYC).", "Together these used 80 vCPU-minutes."]}}